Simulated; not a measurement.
{"formula": "Cu6MnTaSe8", "space_group": "F-43m", "property": "dielectric response", "method": {"name": "PBEsol+U (U = 3.9 eV on Mn) perturbation theory, at 0 K", "program": "dft", "known_error": "In our tests of PBEsol on magnetic insulators, nearly all with a U, the electronic permittivity was typically 17% above the measured one (17 crystals, whose mean errors ran from 5 to 40%), and the static one typically 15% off, mostly too high, and at worst by about 43% (19, many measured at room temperature)."}, "notes": ["The values leave out spin–orbit coupling.", "The remaining notes are on the crystal's structure and ground state.", "r²SCAN can choose the wrong magnetic order, or give one to a crystal that really has none."], "caution": "The crystal's structure or ground state is in some doubt; see the notes after the results.", "structure": {"cell": {"a": 11.28}, "sites": [["Cu", "24f", 0.2487, 0, 0], ["Mn", "4a", 0, 0, 0], ["Ta", "4b", 0.5, 0.5, 0.5], ["Se", "16e", 0.1201, 0.1201, 0.1201], ["Se", "16e", 0.625, 0.625, 0.625]], "relaxed_in": "r²SCAN", "starting_structure": "a calculated one, made by putting other elements into a structure from the Materials Project or the Crystallography Open Database and relaxing it with the learned potential PET-OMat"}, "values": {"static_permittivity": null, "electronic_permittivity": null, "ionic_permittivity": null, "refractive_index": null, "principal_refractive_indices": null, "birefringence": null, "reflectance_below_the_gap": null, "electronic_polarisability_Å3_per_formula_unit": null, "static_permittivity_tensor": null, "electronic_permittivity_tensor": null, "born_charges_e": null, "infrared_active_frequencies_cm-1": null, "permittivity_that_each_adds": null, "other_optical_frequencies_cm-1": null, "highest_polar_longitudinal_frequency_cm-1": null}, "ground_state": {"method": "r²SCAN", "program": "dft", "energy_above_hull_meV_per_atom": 18, "magnetic_order": "antiferromagnetic"}, "notes_on_the_results": {"notes": ["No permittivity is given. In r²SCAN the gap is under 0.3 eV, so the crystal was relaxed again in PBEsol+U, with a U of 3.9 eV on Mn. These results are for that crystal, and the structure that is given is the one from which it began. The new cell is 6.7% smaller. Its largest moment is 4.0 μB, against the ground state's 2.9. In PBEsol+U the crystal has no gap, so it screens a steady field completely.", "The remaining notes are on the crystal's structure and ground state.", "The ground state's band edges weren't searched for again with spin–orbit coupling, so its gap with that may be too wide.", "Calculated moments can open a gap as narrow as this crystal's in one that is really a metal, as r²SCAN's do in TaSe₂, though a real gap may also be wider."]}, "run_times": {"this_property": ["r²SCAN+U single point, 4 runs (32 atoms, 18 k-points, spin-polarised): 48 s to 2.2 min each on 4 vCPUs (AMD EPYC), summing to 6.5 min.", "r²SCAN+U single point (32 atoms, 150 k-points, spin-polarised): 87 s on 16 vCPUs (AMD EPYC).", "r²SCAN+U search for the lowest filling of the orbitals (32 atoms, 4 k-points, spin-polarised, light settings): 79 s on 4 vCPUs (AMD EPYC).", "r²SCAN+U relaxation, 2 runs (32 atoms, spin-polarised): 40 s (64 k-points, 2 steps) and 68 s (36 k-points, 6 steps) on 16 vCPUs (AMD EPYC).", "PBEsol+U single point, 2 runs (32 atoms, 18 k-points, spin-polarised): 24 to 35 s each on 4 vCPUs (AMD EPYC).", "PBEsol+U single point (32 atoms, 150 k-points, spin-polarised): 64 s on 16 vCPUs (AMD EPYC).", "PBEsol+U search for the lowest filling of the orbitals (32 atoms, 4 k-points, spin-polarised, light settings): 88 s on 4 vCPUs (AMD EPYC).", "PBEsol+U relaxation, 2 runs (32 atoms, spin-polarised): 39 s (36 k-points, 7 steps) and 52 s (64 k-points, 3 steps) on 16 vCPUs (AMD EPYC).", "PBEsol+U single point with band energies (32 atoms, 150 k-points, bands at 42 k-points, spin-polarised): 1.7 min on 16 vCPUs (AMD EPYC).", "Together these used 2.7 vCPU-hours."]}}